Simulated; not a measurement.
{"material": "amorphous La₀.₆Ba₀.₄O₁.₃ on 4H-SiC", "family": "amorphous insulators on GaN and silicon carbide", "design": {"channel": "4H-SiC", "host": "La", "guest": "Ba", "share": 0.4, "nitrogen": 0}, "what": "one cell of amorphous La₀.₆Ba₀.₄O₁.₃", "formula": "Ba16La24O52", "method": "Quenched from the melt with the learned potential PET-MAD, which also gave the vibrations, and relaxed with its cell in r²SCAN (our DFT code). The gap with vibrations is from one snapshot, so its difference from the gap at rest is noisy. A gap is at Γ. It passes over one filled level for every 20 anions, and up to as many empty ones that are spread over fewer than ten atoms. The optical permittivity is from r²SCAN in VASP.", "check_against_measurements": {"summary": "Barriers for holes were compared with 18 photoemission values from three groups, mostly of simple oxides on GaN. A change of insulator within one group's values was 0.63 eV off, against 1.03 eV for predicting no change, but among the metal oxides alone it was hardly better than predicting no change. Barriers for electrons failed the same check (1.6 eV off, no better than no change), and oxynitrides, the interface's own dipole and the other properties are unchecked.", "properties": {"barrier for holes": {"bar": "missed, with an error in a change of 0.63 eV, where 0.5 was allowed and predicting no change gives 1.03", "least_change_taken_as_resolved": "0.65 eV"}}, "failed": {"barrier for electrons": "an error in a change of 1.63 eV, against a bar of 0.50 and 1.60 for predicting no change"}}, "caveats": ["The hybrid's gaps of these glasses can miss those of real films by about 2 eV either way. Silica's is 9.9 eV against a measured 8.9 (Afanas'ev and Stesmans, 2000), and MgO's barriers on GaN are 2.3 eV for holes and 0.1 for electrons, against a measured 1.2 and 2.8 (Supardan and colleagues, 2019)."], "caution": "Some of these results are doubtful; see the notes after them.", "quench_ps": 13.8, "partly_crystallised": false, "density_g_cm3": 5.31, "optical_permittivity_zz": 3.67, "gap_ev": {"r2scan": 2.657, "hse06": 3.49, "dielectric_dependent_pbe0": 4.389, "dielectric_dependent_pbe0_with_vibrations": 4.32}, "cations": {"Ba": {"anions_around": 5.188, "median_bond_angstrom": 2.695}, "La": {"anions_around": 5.667, "median_bond_angstrom": 2.414}}, "largest_force_left_ev_angstrom": 0.034, "structure_from_learned_potential": {"lattice_angstrom": [[12.502, 0.0, 0.0], [0.0, 12.502, 0.0], [0.0, 0.0, 12.502]], "sites_fractional": [["Ba", 0.6411, 0.177, 0.6954], ["La", 0.4545, 0.1155, 0.4678], ["La", 0.4191, 0.1502, 0.182], ["Ba", 0.1518, 0.4119, 0.0936], ["La", 0.6486, 0.8737, 0.1532], ["Ba", 0.7086, 0.1098, 0.3025], ["La", 0.4503, 0.9123, 0.7316], ["La", 0.1399, 0.7218, 0.2442], ["O", 0.986, 0.6219, 0.3773], ["Ba", 0.402, 0.3677, 0.9555], ["O", 0.5994, 0.8111, 0.6807], ["O", 0.8112, 0.0364, 0.711], ["Ba", 0.8648, 0.574, 0.1931], ["La", 0.411, 0.4142, 0.6195], ["O", 0.2337, 0.2439, 0.8731], ["O", 0.0414, 0.9811, 0.8669], ["O", 0.7584, 0.2992, 0.2532], ["La", 0.6273, 0.1037, 0.9785], ["O", 0.2764, 0.2837, 0.6266], ["La", 0.3845, 0.6087, 0.1305], ["La", 0.3266, 0.6946, 0.5322], ["O", 0.7878, 0.9613, 0.4467], ["Ba", 0.1752, 0.1629, 0.5006], ["O", 0.7318, 0.465, 0.6217], ["O", 0.5466, 0.2472, 0.0645], ["La", 0.645, 0.3552, 0.4461], ["La", 0.5973, 0.6787, 0.9507], ["O", 0.2822, 0.5359, 0.9969], ["La", 0.164, 0.9514, 0.7179], ["La", 0.608, 0.6171, 0.6488], ["O", 0.5475, 0.9864, 0.3562], ["Ba", 0.8694, 0.2717, 0.0735], ["O", 0.5214, 0.2432, 0.3226], ["Ba", 0.3709, 0.8887, 0.3048], ["O", 0.5078, 0.7616, 0.1118], ["O", 0.509, 0.9991, 0.0964], ["La", 0.3761, 0.8943, 0.0197], ["La", 0.9181, 0.3141, 0.3631], ["O", 0.7762, 0.2249, 0.4917], ["La", 0.853, 0.5519, 0.5164], ["O", 0.4474, 0.7819, 0.8829], ["O", 0.703, 0.6298, 0.8078], ["O", 0.3017, 0.2872, 0.148], ["O", 0.9812, 0.1417, 0.3856], ["O", 0.9837, 0.794, 0.1827], ["O", 0.0381, 0.1244, 0.6622], ["O", 0.7259, 0.6982, 0.512], ["O", 0.7639, 0.4599, 0.0498], ["O", 0.953, 0.3142, 0.8414], ["O", 0.2644, 0.7999, 0.6805], ["La", 0.1707, 0.0982, 0.9649], ["Ba", 0.888, 0.8066, 0.3644], ["O", 0.9792, 0.3986, 0.2092], ["La", 0.6036, 0.6292, 0.3611], ["O", 0.4716, 0.3177, 0.7715], ["O", 0.7214, 0.8249, 0.9847], ["O", 0.4819, 0.7561, 0.4427], ["La", 0.6272, 0.8796, 0.4986], ["La", 0.3571, 0.1719, 0.7569], ["O", 0.4216, 0.5932, 0.6898], ["O", 0.753, 0.036, 0.1114], ["Ba", 0.135, 0.1511, 0.2388], ["O", 0.5059, 0.5115, 0.2501], ["O", 0.7519, 0.2033, 0.8856], ["O", 0.5176, 0.0571, 0.8298], ["O", 0.2799, 0.7772, 0.1344], ["O", 0.0179, 0.1305, 0.0618], ["O", 0.3027, 0.0406, 0.6267], ["O", 0.5341, 0.503, 0.4924], ["O", 0.518, 0.2681, 0.5504], ["O", 0.155, 0.3184, 0.3625], ["Ba", 0.9247, 0.9309, 0.0495], ["La", 0.9226, 0.1326, 0.8244], ["O", 0.7223, 0.7436, 0.2646], ["O", 0.5231, 0.5248, 0.0208], ["O", 0.9864, 0.4165, 0.5202], ["Ba", 0.298, 0.6581, 0.8318], ["O", 0.3133, 0.0938, 0.3451], ["Ba", 0.3618, 0.3868, 0.3344], ["Ba", 0.0889, 0.3412, 0.7018], ["La", 0.1224, 0.4908, 0.4049], ["Ba", 0.7697, 0.8396, 0.7808], ["O", 0.7575, 0.501, 0.369], ["O", 0.2748, 0.0369, 0.1038], ["O", 0.2719, 0.5189, 0.5104], ["O", 0.2218, 0.5473, 0.238], ["Ba", 0.7725, 0.4229, 0.8379], ["O", 0.2243, 0.7749, 0.3965], ["O", 0.5437, 0.0158, 0.5951], ["La", 0.6227, 0.3992, 0.147], ["La", 0.8841, 0.0851, 0.5409], ["O", 0.2845, 0.9837, 0.8531]]}, "structure_after_r2scan": {"lattice_angstrom": [[12.531, 0.396, 0.058], [0.396, 12.42, 0.552], [0.058, 0.552, 12.823]], "sites_fractional": [["Ba", 0.6362, 0.179, 0.6826], ["La", 0.4417, 0.1117, 0.4664], ["La", 0.422, 0.1489, 0.1794], ["Ba", 0.1508, 0.4324, 0.1253], ["La", 0.6554, 0.864, 0.1422], ["Ba", 0.7034, 0.0965, 0.2854], ["La", 0.4515, 0.9157, 0.7279], ["La", 0.1488, 0.7303, 0.2448], ["O", 0.974, 0.5919, 0.3794], ["Ba", 0.3917, 0.3722, 0.954], ["O", 0.5894, 0.8025, 0.6656], ["O", 0.8058, 0.0355, 0.6992], ["Ba", 0.8611, 0.5869, 0.1833], ["La", 0.4126, 0.4204, 0.6157], ["O", 0.2355, 0.2529, 0.8794], ["O", 0.0423, 0.0024, 0.8727], ["O", 0.7576, 0.285, 0.236], ["La", 0.6263, 0.1114, 0.9677], ["O", 0.2607, 0.3039, 0.6423], ["La", 0.3838, 0.6103, 0.1284], ["La", 0.3274, 0.7078, 0.5366], ["O", 0.7877, 0.9519, 0.438], ["Ba", 0.1551, 0.1974, 0.5186], ["O", 0.7435, 0.46, 0.6591], ["O", 0.5466, 0.2489, 0.0569], ["La", 0.6266, 0.3415, 0.4191], ["La", 0.6239, 0.6561, 0.9694], ["O", 0.2701, 0.5478, 0.0029], ["La", 0.168, 0.9611, 0.7259], ["La", 0.6146, 0.613, 0.6557], ["O", 0.5381, 0.9888, 0.3548], ["Ba", 0.876, 0.2502, 0.06], ["O", 0.5217, 0.2372, 0.3107], ["Ba", 0.3724, 0.8925, 0.2963], ["O", 0.5162, 0.7536, 0.1163], ["O", 0.5153, 0.0001, 0.0907], ["La", 0.3895, 0.9006, 0.0151], ["La", 0.9049, 0.3233, 0.3339], ["O", 0.7665, 0.2266, 0.4861], ["La", 0.8447, 0.5121, 0.5207], ["O", 0.4627, 0.7887, 0.8856], ["O", 0.7033, 0.6324, 0.8126], ["O", 0.3152, 0.305, 0.1522], ["O", 0.9805, 0.1527, 0.3886], ["O", 0.9781, 0.7773, 0.1847], ["O", 0.0343, 0.0894, 0.6443], ["O", 0.7287, 0.6778, 0.5066], ["O", 0.7359, 0.5042, 0.0496], ["O", 0.9672, 0.2986, 0.8519], ["O", 0.2731, 0.8077, 0.6862], ["La", 0.1638, 0.1047, 0.9715], ["Ba", 0.8835, 0.7834, 0.3707], ["O", 0.9613, 0.3828, 0.174], ["La", 0.6018, 0.623, 0.3624], ["O", 0.4701, 0.3097, 0.7707], ["O", 0.7358, 0.8099, 0.9937], ["O", 0.4823, 0.7558, 0.4385], ["La", 0.6245, 0.8732, 0.4915], ["La", 0.3528, 0.1768, 0.761], ["O", 0.4274, 0.5901, 0.686], ["O", 0.7532, 0.0339, 0.0982], ["Ba", 0.135, 0.1501, 0.2504], ["O", 0.5132, 0.4996, 0.2564], ["O", 0.7544, 0.2027, 0.8717], ["O", 0.5342, 0.0416, 0.8245], ["O", 0.2831, 0.7851, 0.1324], ["O", 0.0227, 0.109, 0.0891], ["O", 0.3038, 0.0557, 0.631], ["O", 0.5519, 0.4974, 0.5], ["O", 0.4945, 0.2691, 0.5337], ["O", 0.1411, 0.3389, 0.3501], ["Ba", 0.9291, 0.9281, 0.0475], ["La", 0.9212, 0.1343, 0.7931], ["O", 0.7258, 0.7342, 0.2689], ["O", 0.506, 0.5209, 0.0183], ["O", 0.0131, 0.4193, 0.5625], ["Ba", 0.3286, 0.6616, 0.8378], ["O", 0.3103, 0.1005, 0.3429], ["Ba", 0.3553, 0.38, 0.3308], ["Ba", 0.1111, 0.3872, 0.7495], ["La", 0.125, 0.4937, 0.4341], ["Ba", 0.7319, 0.8563, 0.789], ["O", 0.7601, 0.4746, 0.3662], ["O", 0.2847, 0.0471, 0.1028], ["O", 0.2765, 0.5376, 0.5214], ["O", 0.233, 0.558, 0.25], ["Ba", 0.7814, 0.4204, 0.8449], ["O", 0.2214, 0.7855, 0.3926], ["O", 0.5477, 0.0141, 0.5876], ["La", 0.6159, 0.3959, 0.1401], ["La", 0.8776, 0.0738, 0.5256], ["O", 0.2859, 0.9972, 0.8593]]}, "notes_on_the_results": {"known_limit": "Against 12 measured cases on GaN and SiC, ten of this method's conduction edges were within about 0.8 eV, as often high as low. MgO's was about 3 eV too low, and that of an oxide of Al and Ti 1.5 eV too high. So a change in the barrier for electrons between insulators was no better than predicting none. "}, "run_times": ["r²SCAN and HSE06 on the channel's crystal in our DFT code (8 atoms): 8 s on 16 vCPUs (Intel Xeon).", "melt, quench and vibrations of the glass with PET-MAD, 6 runs (92 atoms): 1,150 to 1,596 s each on 4 vCPUs (AMD EPYC).", "r²SCAN relaxation of the glass in our DFT code, 6 runs (92 atoms): 134 to 683 s each on 16 vCPUs (AMD EPYC, Intel Xeon).", "levels of the glass in our DFT code, once with HSE06 and twice with dielectric-dependent PBE0, 6 runs (92 atoms): 277 to 799 s each on 16 vCPUs (AMD EPYC, Intel Xeon).", "melt and quench of the insulator on the channel with PET-MAD, 10 runs (265 atoms): 785 to 1,496 s each on 16 vCPUs (AMD EPYC, Intel Xeon).", "r²SCAN relaxation of the stack in our DFT code, 10 runs (361 atoms): 229 to 478 s each on 16 vCPUs (AMD EPYC, Intel Xeon)."]}